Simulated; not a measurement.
{"formula": "Fe7Co", "space_group": "C2/m", "property": "plasma frequency and Fermi velocity", "method": {"name": "r²SCAN", "program": "The DFT code and BoltzTraP2 26.3.1", "known_error": "In our tests on 28 metals, its plasma frequencies missed the measured ones by 13% in the median and were mostly too high, most of all in the magnets Fe and FeSn, at 1.7 and 2.6 times the measured."}, "notes": ["BoltzTraP2 interpolated the bands from 5096 irreducible k-points. The sums over the Fermi surface are at 300 K, without spin–orbit coupling. The plasma frequency is Drude's, unscreened. All electrons are taken to have one mean free path λ, which isn't calculated. Correlations that make electrons heavier are left out.", "These are the figures of the magnetic order that is given, and can change much with that order.", "The remaining notes are on the crystal's structure and ground state.", "r²SCAN puts the magnetic metals Cr, Fe and Co too low in energy beside many of their compounds, so one that has been made can seem unstable, most of all where that element is among its competing phases.", "r²SCAN can give a metal moments that are too large, or that the real one lacks, and can choose the wrong order."], "structure": {"cell": {"a": 8.582, "b": 4.017, "c": 5.716, "beta": 109.66}, "sites": [["Fe", "2a", 0, 0, 0], ["Fe", "4i", 0.2452, 0, 0.3746], ["Fe", "4i", 0.2484, 0, 0.8719], ["Fe", "4i", 0.5008, 0, 0.7469], ["Co", "2c", 0, 0, 0.5]], "relaxed_in": "r²SCAN", "starting_structure": "a calculated one from the Alexandria database"}, "values": {"plasma_frequency_eV": 5.91, "rms_fermi_velocity_1e5_m_per_s": 4.85, "resistivity_times_mean_free_path_1e-16_ohm_m2": 9.33, "lowest_plasma_frequency_eV": 5.73, "highest_plasma_frequency_eV": 6.11, "resistivity_times_mean_free_path_along_best_axis_1e-16_ohm_m2": 8.62, "resistivity_times_mean_free_path_along_worst_axis_1e-16_ohm_m2": 10.6, "spin_polarisation_of_current_percent": 59}, "ground_state": {"method": "r²SCAN", "program": "dft", "energy_above_hull_meV_per_atom": 5, "magnetic_order": "ferromagnetic"}, "notes_on_the_results": {"notes": ["The plasma frequency is 6.11 eV along b, 5.88 at 2° from c and 5.73 at 2° from the normal to the bc plane, with a root mean square of 5.91.", "The resistivity times λ is 8.62 × 10⁻¹⁶ Ω m² at 9° from the normal to the ab plane, 8.98 along b and 10.6 at 9° from a, with a harmonic mean of 9.33.", "The mean plasma frequency is 5.27 eV for the majority spin and 2.67 eV for the minority spin, which add in squares. In these sums the two spins have 0.13 and 0.53 states per eV and atom, with root-mean-square velocities of 9.77 and 2.44 × 10⁵ m/s. With one relaxation time, the current's spin polarisation is 59%, in favour of the majority spin."]}, "run_times": {"this_property": ["r²SCAN single point with band energies, 22 runs (8 atoms, 972 k-points, spin-polarised): from 20 s (bands at 423 k-points) to 30 s (bands at 425 k-points) on 16 vCPUs (AMD EPYC), summing to 9.2 min.", "BoltzTraP2, band interpolation and Boltzmann transport, 3 runs (8 atoms, 13 bands): from 24 s (239 irreducible k-points) to 44 s (1,690 irreducible k-points) on 4 vCPUs (AMD EPYC), summing to 96 s.", "BoltzTraP2, band interpolation and Boltzmann transport (8 atoms, 13 bands, 5,096 irreducible k-points): 2.0 min on 32 vCPUs (Intel Xeon).", "Together these used 3.6 vCPU-hours."]}}